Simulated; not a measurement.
{"formula": "GdAgTl", "space_group": "P-6m2", "property": "magnetic ground state among collinear orders", "method": {"name": "r²SCAN", "program": "dft", "known_error": "On compounds whose moments are Gd's in our tests, it told rightly whether a magnet has a net moment or is an antiferromagnet in 74 of 88, and gave a net moment to 14 of the 68 antiferromagnets. Its competing phases and elements may have used any of our builds. Put on one zero, their energies agreed within 0.13 meV per atom in nine of ten, but about one magnetic run in fifty ended in another state."}, "notes": ["The moments are spins alone, and a site's is that within a sphere whose radius is about 0.4 of its atom's shortest bond.", "The values with spin–orbit coupling rest on a further run, with no atom moved and the spins started along c. All the others leave it out.", "The polarisation is averaged over about 0.1 eV.", "r²SCAN can choose the wrong magnetic order in a metal."], "caution": "Some of these results are doubtful; see the notes after them.", "values": {"magnetic_order": "ferromagnetic", "kind_of_order_is_decided_in_this_method": true, "net_moment_μB_per_formula_unit": 7.52, "magnetisation_T": 1.21, "site_moments_μB": {"Gd": 7.29}, "spin_polarisation_at_fermi_level_percent": 44, "with_spin_orbit": {"sizes_of_spin_moments_μB": {"Gd": 7.26}, "net_spin_moment_μB_per_formula_unit": 7.48}, "without_it_on_the_same_k_points": {"sizes_of_spin_moments_μB": {"Gd": 7.29}, "net_spin_moment_μB_per_formula_unit": 7.51}, "list_of_orders": [{"order": "parallel spins", "energy_meV_per_magnetic_atom": 0}, {"order": "spins opposed in none of the Gd–Gd pairs at 3.47 Å and 2/3 at 4.91 Å", "energy_meV_per_magnetic_atom": 12.2}, {"order": "spins opposed in half of the Gd–Gd pairs at 3.47 Å and none at 4.91 Å", "energy_meV_per_magnetic_atom": 28}, {"order": "spins opposed in half of the Gd–Gd pairs at 3.47 Å and 2/3 at 4.91 Å", "energy_meV_per_magnetic_atom": 33}, {"order": "spins opposed in all of the Gd–Gd pairs at 3.47 Å and 2/3 at 4.91 Å", "energy_meV_per_magnetic_atom": 88}]}, "structure": {"cell": {"a": 4.914, "c": 3.464}, "sites": [["Gd", "1a", 0, 0, 0], ["Ag", "1d", "1/3", "2/3", 0.5], ["Tl", "1f", "2/3", "1/3", 0.5]], "relaxed_in": "r²SCAN", "starting_structure": "a calculated one from the Alexandria database"}, "ground_state": {"method": "r²SCAN", "program": "dft", "energy_above_hull_meV_per_atom": 0}, "notes_on_the_results": {"notes": ["By their coarse meshes of k-points, the list's energies can be several meV off.", "This is the lowest state found from six collinear starts. The list's distances and energies, per Gd, are from rougher runs with fewer k-points, on the structure relaxed from parallel spins. With the two compared states relaxed and with the full k-points, the best other state lies 6.6 meV per Gd higher. The list leaves out further states, from +90 up."]}}